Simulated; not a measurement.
{"formula": "Sn3Te2Se", "space_group": "C2/c", "property": "plasma frequency and Fermi velocity", "method": {"name": "r²SCAN+rVV10", "program": "The DFT code and BoltzTraP2 26.3.1", "known_error": "In our tests on 28 metals, its plasma frequencies missed the measured ones by 13% in the median and were mostly too high, most of all in the magnets Fe and FeSn, at 1.7 and 2.6 times the measured."}, "caution": "Some of these results are doubtful; see the notes after them.", "structure": {"cell": {"a": 7.583, "b": 13.255, "c": 7.619, "beta": 109.68}, "sites": [["Sn", "4c", 0.25, 0.25, 0], ["Sn", "8f", 0.2346, 0.079, 0.5027], ["Te", "4e", 0, 0.2575, 0.25], ["Te", "4e", 0, 0.582, 0.25], ["Se", "4e", 0, 0.9101, 0.25]], "relaxed_in": "r²SCAN+rVV10", "starting_structure": "a calculated one from the Alexandria database"}, "values": {"plasma_frequency_eV": null, "rms_fermi_velocity_1e5_m_per_s": null, "resistivity_times_mean_free_path_1e-16_ohm_m2": null}, "ground_state": {"method": "r²SCAN+rVV10", "program": "dft", "energy_above_hull_meV_per_atom": 29, "magnetic_order": "none"}, "notes_on_the_results": {"notes": ["The sums over the Fermi surface are at 300 K, without spin–orbit coupling. The plasma frequency is Drude's, unscreened. All electrons are taken to have one mean free path λ, which isn't calculated. Correlations that make electrons heavier are left out. The figures below failed a check, so they are only a guide, and aren't given as values.", "The plasma frequency is 0.33 eV at 18° from the normal to the ab plane and 0.35 across that direction, with a root mean square of 0.35. The root-mean-square velocity is 4.90 × 10⁵ m/s. On their own k-mesh, these sums have 0.006 states per eV and atom at the Fermi level.", "The resistivity times λ is 2100 × 10⁻¹⁶ Ω m² at 14° from a and 2300 across that direction, with a harmonic mean of 2200. A product of over 999 isn't given as a value, since it is only rough, and the k-mesh's noise can make it far too low.", "With under 0.02 states per eV and atom at the Fermi level the sums are unsure, since the k-meshes may miss or misjudge such small pockets of carriers.", "These figures aren't quite converged: between the two densest k-meshes that were used, the lowest, the middle and the highest plasma frequency differ by 0.01, 0.01 and 0.01 eV, and their root mean square by 4%.", "A check of the slopes at some points suggests that the interpolation makes the plasma frequency about 5% too low.", "The remaining notes are on the crystal's structure and ground state.", "Another structure of this formula, one from the Materials Project in space group P-3m1, lies 9 meV per atom below the crystal.", "The ground state's bands, in r²SCAN+rVV10, touch or overlap only slightly, and that functional can close a real gap."]}, "run_times": {"this_property": ["r²SCAN+rVV10 single point with band energies, 19 runs (12 atoms, 4×4×4 k-mesh): from 12 s (bands at 68 k-points) to 95 s (bands at 1,609 k-points) on 16 vCPUs (AMD EPYC), summing to 19 min.", "BoltzTraP2, band interpolation and Boltzmann transport, 4 runs (12 atoms): from 2 s (4 bands, 68 irreducible k-points) to 7 s (5 bands, 1,241 irreducible k-points) on 4 vCPUs (Intel Xeon), summing to 14 s.", "BoltzTraP2, band interpolation and Boltzmann transport, 2 runs (12 atoms, 5 bands): 78 s (4,069 irreducible k-points) and 7.0 min (11,263 irreducible k-points) on 32 vCPUs (AMD EPYC).", "Together these used 9.5 vCPU-hours."]}}